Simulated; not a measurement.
{"formula": "Ca6In2NF", "space_group": "Fm-3m", "property": "plasma frequency and Fermi velocity", "method": {"name": "r²SCAN", "program": "The DFT code and BoltzTraP2 26.3.1", "known_error": "In our tests on 28 metals, its plasma frequencies missed the measured ones by 13% in the median and were mostly too high, most of all in the magnets Fe and FeSn, at 1.7 and 2.6 times the measured."}, "notes": ["BoltzTraP2 interpolated the bands from 220 irreducible k-points. The sums over the Fermi surface are at 300 K, without spin–orbit coupling. The plasma frequency is Drude's, unscreened. All electrons are taken to have one mean free path λ, which isn't calculated. Correlations that make electrons heavier are left out.", "These are the figures of the magnetic order that is given, and can change much with that order.", "The remaining notes are on the crystal's structure and ground state.", "r²SCAN can give a metal moments that are too large, or that the real one lacks, and can choose the wrong order."], "caution": "The crystal's structure or ground state is in some doubt; see the notes after the results.", "values": {"plasma_frequency_eV": 3.71, "rms_fermi_velocity_1e5_m_per_s": 4.33, "resistivity_times_mean_free_path_1e-16_ohm_m2": 18.6, "spin_polarisation_of_current_percent": -19}, "structure": {"cell": {"a": 9.885}, "sites": [["Ca", "24e", 0.2402, 0, 0], ["In", "8c", 0.25, 0.25, 0.25], ["N", "4a", 0, 0, 0], ["F", "4b", 0.5, 0.5, 0.5]], "relaxed_in": "r²SCAN", "starting_structure": "a calculated one from the Materials Project"}, "ground_state": {"method": "r²SCAN", "program": "dft", "energy_above_hull_meV_per_atom": 0, "magnetic_order": "ferromagnetic", "kind_of_order_is_decided_in_this_method": false}, "notes_on_the_results": {"notes": ["The mean plasma frequency is 2.36 eV for the majority spin and 2.86 eV for the minority spin, which add in squares. In these sums the two spins have 0.41 and 0.27 states per eV and atom, with root-mean-square velocities of 3.54 and 5.32 × 10⁵ m/s. With one relaxation time, the current's spin polarisation is 19%, in favour of the minority spin.", "The remaining notes are on the crystal's structure and ground state.", "The magnetic order is undecided, since a rougher run with opposed spins, which are slight within the atomic spheres, ended near or below parallel spins and wasn't followed up."]}, "run_times": {"this_property": ["r²SCAN single point with band energies (10 atoms, 7×7×7 k-mesh, bands at 20 k-points, spin-polarised): 26 s on 4 vCPUs (AMD EPYC).", "r²SCAN single point with band energies, 6 runs (10 atoms, 7×7×7 k-mesh, spin-polarised): from 14 s (bands at 45 k-points) to 25 s (bands at 320 k-points) on 16 vCPUs (AMD EPYC), summing to 1.8 min.", "BoltzTraP2, band interpolation and Boltzmann transport, 4 runs (10 atoms, 6 bands): from 7 s (20 irreducible k-points) to 8 s (220 irreducible k-points) on 4 vCPUs (AMD EPYC), summing to 30 s.", "Together these used 32 vCPU-minutes."]}}